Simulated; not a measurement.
{"formula": "La4FeSb2S10", "space_group": "Pbcm", "property": "a calculation that gave no result", "of": "relaxed structure and ground state", "method": {"name": "MS2", "program": "VASP 6.6.1", "in_general": "The crystal is relaxed with density functional theory in VASP, a plane-wave PAW code, using MS2, a meta-GGA functional, with spin. DFT starts from a learned potential's guess (PET-MAD or PET-OMat) where that lies near the starting structure, and from the starting structure too where the guess goes far. A few collinear magnetic orders are tried wherever a moment survives, and the relaxation keeps the starting symmetry unless such an order lowers it. All this is at 0 K, for perfectly ordered crystals, without zero-point energy, spin–orbit coupling, a Hubbard U or long-range dispersion forces. VASP gives the energies, forces and stresses, and our own optimiser moves the atoms and the cell, with the stress corrected for the finite cutoff. In our tests, runs on one structure settled in states up to 0.17 eV per atom apart, and volumes were up to 8% too small."}, "notes": ["Its times may leave out other runs that it had begun."], "structure": {"relaxed_in": null, "starting_structure": "a measured one from the Crystallography Open Database", "before_relaxation": {"space_group": "Pbcm", "cell": {"a": 15.066, "b": 7.59, "c": 13.341}, "sites": [["La", "4c", 0.1226, 0.25, 0], ["La", "4c", 0.627, 0.25, 0], ["La", "4d", 0.1897, 0.6206, 0.25], ["La", "4d", 0.4372, 0.377, 0.25], ["Fe", "4c", 0.3756, 0.25, 0], ["Sb", "4d", 0.0354, 0.9549, 0.25], ["Sb", "4d", 0.2842, 0.0488, 0.25], ["S", "4d", 0.125, 0.2397, 0.25], ["S", "4d", 0.3734, 0.7597, 0.25], ["S", "8e", 0.0436, 0.5775, 0.1047], ["S", "8e", 0.2082, 0.5843, 0.6052], ["S", "8e", 0.2897, 0.0763, 0.6024], ["S", "8e", 0.4647, 0.0863, 0.1049]]}}, "notes_on_the_results": {"notes": ["VASP ran short of memory."]}, "run_times": {"this_calculation": ["The learned potential PET-OMat, first guess at the structure, which DFT may not use (68 atoms): 11 s on 4 vCPUs (AMD EPYC).", "VASP, MS2 single point (68 atoms, 4 k-points, spin-polarised, light settings): 76 min on 16 vCPUs (AMD EPYC).", "The learned potential PET-OMat, finite-difference Hessian to precondition DFT's relaxation (68 atoms): 23 s on 4 vCPUs (AMD EPYC).", "VASP, MS2 relaxation, out of memory, 2 runs (68 atoms, 12 k-points, spin-polarised): 30 to 32 min each on 32 vCPUs.", "VASP, check of an input that wasn't run, unfinished: 2 s on 32 vCPUs (Intel Xeon).", "Together these used 53 vCPU-hours."]}}